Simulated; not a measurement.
{"formula": "In3SCl7", "space_group": "P3m1", "property": "relaxed structure and formation energy", "method": {"name": "r²SCAN+rVV10", "program": "dft", "known_error": "On layered crystals in our tests, it missed measured formation enthalpies by 0.08 eV per atom and volumes by 1.9% on average. Its competing phases and elements may have used any of our builds. Put on one zero, their energies agreed within 0.13 meV per atom in nine of ten, but about one magnetic run in fifty ended in another state."}, "notes": ["A learned potential took the relaxation's first steps, and DFT finished it. No distortion of lower symmetry was looked for, except any that an order of spins or orbitals brings, so the crystal may be unstable against one.", "The hull is built from a list of measured and predicted phases of these elements, in the same method. Most of those were relaxed by a learned potential and then loosely by DFT, which in a few left the potential's cell as it was.", "A label such as Cl1 counts that element's sites, in the structure's order.", "The formation energy is relative to fcc In, orthorhombic S₈ and Cl₂ molecules.", "Our list of phases has no other structure of this formula, so none was compared.", "The gap of a halide in r²SCAN+rVV10 is typically 25 to 35% too narrow, by our tests."], "values": {"formation_energy_eV_per_atom": -1.341, "energy_above_hull_meV_per_atom": 17, "cohesive_energy_eV_per_atom": 3.18, "band_gap_eV": 3.27, "gap_is_direct": false, "least_direct_gap_eV": 3.33, "density_g_per_cm3": 3.69, "volume_Å3_per_atom": 25.56, "magnetic_order": "none", "dimensions_of_bonding": 2, "is_polar": true, "nearest_neighbours_Å": {"In–S": 2.5, "In–Cl": 2.54}, "neighbours": {"In": "1 S at 2.50 Å and 5 Cl (2 at 2.54, 2 at 2.56 and 1 at 2.68 Å) [InSCl₅ octahedron, angles 84 to 95°]", "S": "3 In at 2.50 Å", "Cl1": "3 In at 2.68 Å", "Cl2": "2 In at 2.54 Å (100° apart)", "Cl3": "2 In at 2.56 Å (87° apart)"}, "shortest_distances_of_other_pairs_Å": {"In–In": 3.54}, "lowest_mixture_of_other_formulas": [{"formula": "InCl3", "space_group": "C2/m", "share_of_atoms": 0.727, "formation_energy_eV_per_atom": -1.461, "structure_is_by_analogy": true}, {"formula": "InSCl", "space_group": "P2_1/c", "share_of_atoms": 0.273, "formation_energy_eV_per_atom": -1.083, "structure_is_from": "Alexandria"}], "energy_above_that_mixture_meV_per_atom": 17}, "structure": {"cell": {"a": 7.41, "c": 5.912}, "sites": [["In", "3d", 0.159, 0.841, 0], ["S", "1a", 0, 0, 0.2445], ["Cl", "1b", "1/3", "2/3", 0.7498], ["Cl", "3d", 0.4949, 0.5051, 0.2246], ["Cl", "3d", 0.8366, 0.1634, 0.7444]], "relaxed_in": "r²SCAN+rVV10", "before_relaxation": {"source": "a calculated one, made by putting other elements into a structure from the Materials Project or the Crystallography Open Database and relaxing it with the learned potential PET-OMat", "space_group": "P3m1", "cell": {"a": 7.572, "c": 6.716}, "sites": [["In", "3d", 0.1584, 0.8416, 0], ["S", "1a", 0, 0, 0.2169], ["Cl", "1b", "1/3", "2/3", 0.7771], ["Cl", "3d", 0.4924, 0.5076, 0.1964], ["Cl", "3d", 0.8399, 0.1601, 0.7726]]}}, "notes_on_the_results": {"notes": ["Through its 1 S and 5 Cl, In shares edges with 4 In.", "The strongest bonds, judged by their lengths, form layers, and the shortest contact between those is S–Cl at 3.62 Å.", "No moments survive from a start with parallel spins.", "The band gap is indirect, from K to Γ. The least direct gap lies at Γ."]}, "run_times": {"relaxation_and_ground_state": ["The learned potential PET-MAD, first guess at the structure, which DFT may not use (11 atoms): 13 s on 4 vCPUs (Intel Xeon).", "r²SCAN+rVV10 single point (11 atoms, 36 k-points, spin-polarised): 8 s on 4 vCPUs (AMD EPYC).", "r²SCAN+rVV10 relaxation (11 atoms, 36 k-points, 7 steps): 12 s on 4 vCPUs (AMD EPYC).", "r²SCAN+rVV10 relaxation (11 atoms, 175 k-points, 2 steps): 9 s on 16 vCPUs (Intel Xeon).", "r²SCAN+rVV10 single point with band energies (11 atoms, 36 k-points, bands at 55 k-points): 9 s on 16 vCPUs (Intel Xeon).", "r²SCAN+rVV10 single point with band energies (11 atoms, 36 k-points, bands at 11 k-points): 14 s on 4 vCPUs (Intel Xeon).", "Together these used 7.9 vCPU-minutes."]}}